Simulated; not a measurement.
{"formula": "Bi2Te2S", "space_group": "R-3m", "property": "point defect", "of": {"defect": "Pb on Bi's site"}, "method": {"name": "r²SCAN+rVV10 supercell at one k-point, searched from several starting structures in PBEsol, corrected for its size, and set against HSE06's band edges", "program": "VASP 6.6.1, with our DFT code for the band edges and the permittivity, and pydefect 0.10.1 for the correction", "known_error": "Twenty-four acceptors' levels were 0.26 eV from measured ones on average, and mostly too deep; formation energies were 0.5 eV off for Schottky and Frenkel pairs, nearly all in halides, and a like calculation of neutral oxygen vacancies was 0.8 eV off."}, "notes": ["Charges from +1 to −1 were calculated, in a supercell of 50 atoms whose images lie 11.3 Å apart. There, at one mean-value k-point, away from Γ, VASP relaxed six defect structures with PBEsol, and then, with r²SCAN+rVV10, the best at each charge that the defect held. A relaxation stops, often at its first step in the second functional, once it is predicted to gain under 4 meV more in the first or 8 meV in the second, and that gain is counted. One that runs out of steps may have up to 50 meV left. The size correction (after Kumagai and Oba) uses a static permittivity of 16 to 84 by axis.", "Spin–orbit coupling is left out, and could move a level in the 6p shell of Pb by half an eV or more, though hardly one in its 6s shell.", "Only the nearest neighbours are listed, so longer bonds may be left out.", "The remaining notes are on the crystal's structure and ground state.", "The ground state's two gaps alone don't show whether spin–orbit coupling has inverted the bands.", "Without spin–orbit coupling, the gap in r²SCAN+rVV10 of a compound of Pb, Bi or Po can be far wider than the real one, as it is in PbTe and Bi₂Te₃.", "With spin–orbit coupling a gap in r²SCAN+rVV10 is usually too narrow, unless the bands are inverted, so it needn't be nearer the real one than the gap without."], "caution": "Some of these results are doubtful; see the notes after them.", "values": {"host_band_gap_eV": 0.78, "stable_charges": [0, -1], "transition_levels": [{"charges": "0/-1", "above_valence_band_eV": 0.0, "below_conduction_band_eV": 0.78, "kind": "shallow acceptor"}], "formation_energy_with_fermi_level_at_valence_band_top_eV": {"0": 0.65, "-1": 0.65}, "formation_energy_with_fermi_level_in_mid_gap_eV": 0.26, "growth_for_these_energies": {"favours_the_defect": "most", "chemical_potentials_from_elements_at_0_K_eV": {"Pb": -0.99, "Bi": -0.68}, "in_equilibrium_with": ["elemental Te", "solid PbS from the Materials Project", "solid PbBi₂Te₄ from the Materials Project"]}}, "structure": {"cell": {"a": 4.256, "c": 30.538}, "sites": [["Bi", "6c", 0, 0, 0.3901], ["Te", "6c", 0, 0, 0.2185], ["S", "3a", 0, 0, 0]], "relaxed_in": "r²SCAN+rVV10", "starting_structure": "a measured one from the Crystallography Open Database"}, "ground_state": {"method": "r²SCAN+rVV10", "program": "our DFT code", "energy_above_hull_meV_per_atom": 0, "magnetic_order": "none"}, "notes_on_the_results": {"notes": ["Aligned by the mean electrostatic potential, HSE06's valence-band top lies 0.16 eV below r²SCAN+rVV10's, and its conduction-band bottom 0.05 eV above r²SCAN+rVV10's, whose gap is 0.57 eV with the supercell's settings. These values leave out spin–orbit coupling, which narrows the ground state's gap by 0.41 eV. Unless it is said below, a deep level stays put while those edges move, so its depth changes by that edge's shift.", "The level (0/−1) is shallow: no deeper state of its hole was found by a search that began in PBEsol, and a hydrogen-like model with a calculated band mass of 0.27 free-electron masses binds it by under 0.01 eV.", "At a charge of −1, it has 3 S at 3.07 Å and 3 Te at 3.11 to 3.13 Å, where Bi had 3 S at 3.01 Å and 3 Te at 3.03 Å.", "With the Fermi level at the valence-band top, the formation energy is 0.89 eV at a charge of +1. By these runs that charge is never stable, and in a larger cell the defect may not keep it.", "With the Fermi level less than 0.13 eV below the conduction-band bottom its energy is below zero, so it would form until it had pushed the Fermi level back.", "The remaining notes are on the crystal's structure and ground state.", "Learned potentials relaxed some other structures of this formula and put them higher, and DFT didn't calculate them, so one may still be lower."]}, "run_times": {"this_property": ["Our DFT code, r²SCAN single point, 2 runs (5 atoms): 3 s (64 k-points) and 5 s (338 k-points) on 4 vCPUs (AMD EPYC).", "Our DFT code, r²SCAN single point with band energies, 3 runs (5 atoms): from 3 s (169 k-points, bands at 3 k-points) to 6 s (169 k-points, bands at 88 k-points) on 4 vCPUs, summing to 14 s.", "Our DFT code, HSE06 single point with band energies (5 atoms, 100 k-points, bands at 3 k-points): 28 s on 16 vCPUs (AMD EPYC).", "Our DFT code, r²SCAN DFPT Γ-point phonons, permittivity and Born charges with their ground state (5 atoms, 338 k-points, further k-points of its own for the field's response): 2.3 min on 4 vCPUs (Intel Xeon 6975P-C).", "pydefect, finite-size charge corrections, 7 runs: 2 s each on 4 vCPUs (Intel Xeon), summing to 14 s.", "Its runs, timed or not, include those on the perfect crystal, and any on an element, but not those behind its hull of competing phases."]}}